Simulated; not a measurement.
{"formula": "MoSi2", "space_group": "I4/mmm", "property": "relaxed structure and ground state", "method": {"name": "PBE0", "program": "dft", "in_general": "The crystal is relaxed with density functional theory in a plane-wave PAW code, using PBE0, a hybrid functional with a quarter of exact exchange, with spin. DFT starts from a learned potential's guess (PET-MAD or PET-OMat) where that lies near the starting structure, and from the starting structure too where the guess goes far. A few collinear magnetic orders are tried wherever a moment survives, and the relaxation keeps the starting symmetry unless such an order lowers it. All this is at 0 K, for perfectly ordered crystals, without zero-point energy, spin–orbit coupling, a Hubbard U or long-range dispersion forces. Here r²SCAN relaxes each crystal first and searches its magnetic orders. PBE0 then relaxes it again on a coarser k-mesh, and its energy is corrected to the usual mesh by the change that r²SCAN shows between the two. In HSE06, where we tested it, that leaves an error of about 2 meV per atom in an insulator, and up to 20 in a metal. Where both functionals give a crystal no moments and a gap of over 0.15 eV, and r²SCAN shows that the coarser mesh displaces its structure, that is corrected in the same way."}, "notes": ["PBE0 began from r²SCAN's result, and ran on a coarser k-mesh. Its energy is corrected to the usual mesh by the change that r²SCAN shows between the two, which in a metal leaves it uncertain by 5 to 20 meV per atom."], "structure": {"cell": {"a": 3.189, "c": 7.797}, "sites": [["Mo", "2a", 0, 0, 0], ["Si", "4e", 0, 0, 0.3362]], "relaxed_in": "PBE0", "starting_structure": "a measured one from the Crystallography Open Database", "before_relaxation": {"space_group": "I4/mmm", "cell": {"a": 3.2, "c": 7.861}, "sites": [["Mo", "2a", 0, 0, 0], ["Si", "4e", 0, 0, 0.333]]}}, "values": {"volume_Å3_per_atom": 13.22, "density_g_per_cm3": 6.37, "formation_energy_eV_per_atom": -0.572, "band_gap_eV": 0.0, "magnetic_order": "none"}, "measured": ["Measured at an unlisted temperature: a = 3.200 Å and c = 7.861 Å (Zeitschrift für Physikalische Chemie (Leipzig) 128, 39, 1927; COD 1010282). Cells that old were often given in kX units, and so may be 0.2% too short. The relaxed volume is 1.5% smaller. In the measured cell, the relaxed fractional coordinates put every atom within 0.03 Å of its measured place."], "notes_on_the_results": {"notes": ["Relaxed MoSi₂: space group I4/mmm, 3 atoms in the primitive cell, 13.22 Å³ per atom, 6.37 g/cm³", "Neighbours: Mo has 10 Si (8 at 2.59 and 2 at 2.62 Å) and 4 Mo at 3.19 Å. Si has 5 Si (1 at 2.55 and 4 at 2.63 Å) and 5 Mo (4 at 2.59 and 1 at 2.62 Å).", "Formation energy: −0.572 eV per atom, from bcc Mo (space group Im-3m) and Si (space group Fd-3m).", "Magnetism: no moments. No lower state with moments came from a search in r²SCAN, or from a start with high spins in PBE0.", "r²SCAN had relaxed the crystal to 13.36 Å³ per atom.", "Band gap (PBE0): none, so it is a metal."]}, "run_times": {"this_calculation": ["r²SCAN single point, 6 runs (3 atoms): from 2 s (512 k-points) to 6 s (864 k-points, light settings) on 4 vCPUs, summing to 26 s.", "r²SCAN relaxation (3 atoms, 972 k-points, 6 steps): 5 s on 4 vCPUs (AMD EPYC 9R45).", "r²SCAN relaxation (3 atoms, 5,400 k-points, 6 steps): 6 s on 16 vCPUs (Intel Xeon).", "PBE0 single point, 3 runs (3 atoms, 512 k-points): from 9.2 min to 4.3 h (spin-polarised) on 16 vCPUs (Intel Xeon), summing to 5.1 h.", "PBE0 relaxation (3 atoms, 512 k-points, 5 steps): 13 min on 16 vCPUs (AMD EPYC).", "Together these used 85 vCPU-hours."]}}